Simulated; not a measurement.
{"formula": "Eu3ReO6", "space_group": "P2_1/c", "property": "Bader charges", "method": {"name": "r²SCAN, with Bader's analysis of the density", "program": "our DFT code", "known_error": "In our tests on over 100 crystals, our DFT code's and VASP's mean charges of an element differed by 0.01 e in the median, and by about 0.3 e at most, in perchlorates, where our DFT code's match a calculation with all the electrons."}, "notes": ["A Bader charge is not an oxidation state: in a salt it's usually smaller, and in an alloy it also counts how the atoms share the space.", "Our own script averages the atoms' charges, and gives any maximum of the density on a bond between two like atoms of a non-metal or metalloid to those atoms.", "Electrons between the atoms, as in an electride, count as an atom's unless the density has a maximum there.", "The values leave out spin–orbit coupling.", "The remaining notes are on the crystal's structure and ground state.", "r²SCAN can make the volume of a compound of divalent Eu 5% too small.", "The magnetic orders were compared without spin–orbit coupling, which is strong on Re, and can change which is lowest.", "r²SCAN can give a metal moments that are too large, or that the real one lacks, and can choose the wrong order."], "caution": "The crystal's structure or ground state is in some doubt; see the notes after the results.", "values": {"mean_charges_e": {"Eu": 1.79, "Re": 2.46, "O": -1.31}, "mean_basin_volumes_Å3": {"Eu": 16.5, "Re": 10.6, "O": 13.3}}, "structure": {"cell": {"a": 5.737, "b": 5.942, "c": 10.105, "beta": 125.63}, "sites": [["Eu", "2a", 0, 0, 0], ["Eu", "4e", 0.2331, 0.0584, 0.7531], ["Re", "2d", 0.5, 0, 0.5], ["O", "4e", 0.163, 0.1827, 0.4404], ["O", "4e", 0.2633, 0.7208, 0.4363], ["O", "4e", 0.3905, 0.0423, 0.275]], "relaxed_in": "r²SCAN", "starting_structure": "a calculated one from the Open Quantum Materials Database"}, "ground_state": {"method": "r²SCAN", "program": "our DFT code", "energy_above_hull_meV_per_atom": 25, "magnetic_order": "ferromagnetic"}, "notes_on_the_results": {"notes": ["The remaining notes are on the crystal's structure and ground state.", "Its Eu has a moment of about 6 μB, which marks it as trivalent, or nearly so. The real trivalent ion has no moment in its ground state, since its orbital moment, which is left out here, cancels its spin. r²SCAN also puts its one empty majority-spin 4f level at or just above the Fermi level, which closes any real gap or makes it far too narrow.", "r²SCAN puts europium's filled 4f states too high, which often closes a gap, and then makes its magnetic order unreliable. In that functional the crystal's electrons nearly fill whole bands, so the real one may well be a semiconductor."]}, "run_times": {"this_property": ["Our DFT code, r²SCAN single point with Bader charges (20 atoms, 336 k-points, spin-polarised): 8.1 min on 16 vCPUs (Intel Xeon)."]}}